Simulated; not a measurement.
{"material": "amorphous SiO₂/largely crystalline HfO₂ with an oxide layer of 75% Sn and 25% Na", "family": "dipole layers between amorphous silica and largely crystalline hafnia", "design": {"dopant": "Na", "codopant": "Sn", "share": 75}, "added_cations_1e14_per_cm2": {"Na": 1.81, "Sn": 5.44}, "method": "Learned potentials made this structure. NEP89 quenched the two films, and PET-MAD relaxed them, and then, with every mass set to 25 u, melted the middle of the stack at 5000 K, held it at 3200 K for 4.5 ps, cooled it to 1400 K in 9 ps and then to 100 K, and relaxed it. r²SCAN at 500 eV (PAW, Γ point, dipole correction) then relaxed it for up to 12 steps, towards 0.12 eV/Å. Atoms tagged 0 stayed where the potentials put them, and those tagged 2 moved as one body. The undoped stacks' and crystalline oxides' values were calculated beforehand in the DFT code, with the same PAW files. A threshold shift is the vacuum step of a blank, which is the same stack with a layer of HfO₂, less this stack's.", "check_against_measurements": "This method missed its check: for six elements, differences between mean shifts were 0.32 V off, where 0.25 was allowed and predicting no change gives 0.44. That supports a large change's direction, and not its size. The other quantities are unchecked. No measured shift was compared for Na. No measured shift was compared for Sn.", "limits": "There is no silicon channel, gate metal or fixed charge, and the layer was put at the interface by hand. The potentials have no explicit long-range electrostatics. PET-MAD's energies favour large dipoles more than r²SCAN's do, so it probably exaggerates differences between layers. The slab's free faces can set its gap. The melt's height is fixed by an assumed volume for each oxide, which the added thickness mostly repeats.", "note": "This is one small glass. Its step scatters from glass to glass by 0.6 to 1.2 V, depending on the layer, so only the mean of many is a prediction. A state's shares are as the DFT code divides it among the atoms, and another division would give other shares.", "zero_of_the_shifts": "The blank only adds HfO₂ to HfO₂, which should shift nothing, yet its vacuum step lies 0.26 ± 0.05 V from that of the stack with no layer, for an unknown cause. So the zero of these shifts is unsure by about that much, and those from the blank were mostly more negative than the measured ones.", "threshold_shift_of_all_cells_V": {"mean": -0.454, "standard_error": 0.077, "cells": 123, "mean_from_the_stack_with_no_layer": -0.196}, "r2SCAN": {"vacuum_step_hafnia_less_silica_eV": -1.071, "slab_gap_eV": 2.804, "highest_filled_state_shares": {"Si": 0.0, "O": 0.96, "Hf": 0.02, "Na": 0.0, "Sn": 0.01}, "lowest_empty_state_shares": {"Si": 0.02, "O": 0.59, "Hf": 0.06, "Na": 0.01, "Sn": 0.31}, "threshold_shift_V": -0.904, "largest_force_left_eV_per_angstrom": 0.102, "dopants": {"Na": {"effective_coordination_number": 4.73, "oxygen_bond_angstrom": 2.411, "share_of_its_oxygens_on_Si": 0.5, "share_of_its_oxygens_on_Hf": 0.3}, "Sn": {"effective_coordination_number": 4.96, "oxygen_bond_angstrom": 2.017, "share_of_its_oxygens_on_Si": 0.29, "share_of_its_oxygens_on_Hf": 0.58}}, "Si_O_Si_bridges": 44, "oxygens_on_one_Si": 8, "O_O_bonds": 0}, "structure_from_the_learned_potentials": {"cell_angstrom": [10.5, 10.5, 29.0], "elements": "Si Si O O O Si O Si Si O O Si O O Si O O O O O O Si O O Si Si Si Si O O O Si O O O O Si O Si O O O O O Si O O O Si O O Si O Si O O Si O O O Si O Si O O O O O Si O Si O O O O Hf O Hf O Hf O O Hf O Hf Hf O O Hf O O O Hf O Hf O Hf O O O Hf O Hf O Hf Hf O Hf O O O O O O O O O O O O Hf O O O O Hf Hf O O Hf O O O Hf Hf Hf O Hf O O Hf O O O O Na Sn O O Na Sn O O O Sn O O O Sn O O Sn O O Sn", "tags": "011011000100011110110110101111011001110111111100100100111010000011000100212111112222122221121212211111221112212111212121221212121222212221112211111111111111111111111", "positions_angstrom": [[5.265, 9.789, 6.203], [7.568, 5.755, 9.262], [2.748, 2.998, 14.528], [4.364, 3.748, 6.608], [8.638, 5.228, 10.371], [3.818, 3.968, 13.768], [2.082, 4.79, 7.259], [4.171, 7.804, 8.217], [0.012, 1.104, 6.93], [3.183, 9.396, 11.889], [4.382, 6.175, 7.936], [0.307, 8.926, 5.939], [2.952, 1.602, 7.413], [9.751, 3.436, 15.357], [8.795, 9.208, 11.073], [10.278, 1.998, 17.475], [5.651, 7.052, 16.296], [5.263, 8.869, 7.581], [9.64, 2.922, 11.048], [9.007, 0.321, 10.957], [6.665, 4.502, 8.729], [3.562, 7.902, 11.378], [1.785, 2.929, 9.146], [0.81, 10.486, 6.042], [2.248, 1.496, 14.189], [8.231, 9.89, 6.176], [1.79, 5.392, 12.287], [6.552, 7.442, 11.544], [5.18, 3.072, 13.422], [2.176, 1.222, 12.576], [0.596, 0.721, 8.428], [8.438, 1.818, 11.003], [3.119, 4.425, 12.366], [3.448, 6.298, 5.568], [4.139, 8.991, 5.277], [7.191, 8.924, 11.281], [3.204, 0.474, 11.549], [7.629, 2.16, 9.642], [2.056, 1.378, 8.746], [2.422, 6.867, 11.866], [9.295, 8.395, 9.746], [4.229, 5.19, 14.685], [6.551, 6.709, 10.091], [7.296, 1.944, 12.238], [10.016, 4.367, 10.332], [4.724, 1.061, 11.753], [1.498, 8.148, 5.148], [10.365, 4.466, 8.735], [10.084, 1.909, 15.857], [6.758, 9.815, 5.517], [2.825, 8.132, 7.358], [6.348, 3.128, 9.458], [8.307, 6.558, 8.028], [2.994, 7.885, 5.751], [3.854, 7.991, 9.782], [2.77, 0.647, 9.992], [5.682, 2.329, 12.076], [8.932, 0.849, 6.567], [0.943, 5.13, 13.624], [9.318, 9.075, 5.25], [3.603, 5.219, 6.828], [0.397, 2.699, 6.82], [4.455, 2.186, 7.215], [5.073, 0.924, 6.378], [5.666, 3.422, 10.893], [0.777, 5.018, 11.074], [5.297, 2.321, 8.614], [10.45, 8.149, 7.357], [1.056, 3.74, 7.928], [5.01, 7.572, 12.076], [9.045, 8.014, 8.187], [8.076, 9.159, 7.609], [2.181, 5.779, 23.792], [0.048, 7.317, 14.604], [9.177, 5.779, 23.789], [9.316, 8.712, 18.55], [3.075, 7.87, 15.278], [3.855, 5.955, 19.687], [9.219, 4.643, 20.174], [7.416, 0.847, 19.735], [9.17, 2.969, 23.848], [2.176, 0.528, 23.798], [0.428, 1.82, 23.426], [0.432, 0.567, 21.843], [9.098, 3.427, 18.486], [9.183, 9.658, 22.329], [9.182, 0.53, 23.8], [0.427, 3.293, 22.04], [3.929, 7.068, 23.425], [2.124, 2.033, 19.603], [7.508, 7.517, 18.126], [5.678, 8.218, 23.852], [7.469, 6.168, 19.788], [5.674, 0.528, 23.785], [2.207, 8.818, 18.784], [7.436, 0.561, 21.842], [2.18, 4.406, 22.321], [3.79, 7.517, 18.1], [2.163, 4.756, 20.128], [4.266, 1.924, 17.669], [5.632, 3.394, 18.235], [6.234, 3.894, 16.273], [9.174, 4.404, 22.323], [7.415, 5.815, 21.843], [0.513, 5.923, 19.574], [3.824, 1.078, 19.792], [5.614, 1.97, 19.91], [5.672, 4.408, 22.325], [2.181, 2.971, 23.849], [9.318, 7.147, 19.88], [2.179, 8.221, 23.851], [5.647, 7.158, 19.848], [4.005, 9.987, 18.515], [5.948, 9.816, 20.109], [7.433, 8.539, 22.04], [7.503, 4.883, 18.218], [5.674, 5.776, 23.803], [9.013, 9.925, 20.227], [3.917, 0.559, 21.837], [9.242, 2.011, 19.952], [5.68, 9.65, 22.322], [5.671, 2.969, 23.849], [0.637, 7.585, 17.977], [3.93, 8.535, 22.032], [2.248, 10.081, 20.32], [3.924, 1.819, 23.419], [1.22, 8.108, 15.993], [3.926, 3.283, 22.024], [5.618, 4.625, 20.08], [7.428, 7.068, 23.427], [0.432, 8.539, 22.03], [0.433, 5.816, 21.838], [7.421, 3.289, 22.03], [0.479, 0.988, 19.817], [0.432, 7.072, 23.421], [2.18, 9.657, 22.323], [3.933, 5.812, 21.841], [5.727, 8.624, 18.438], [7.409, 2.305, 18.193], [3.433, 0.503, 14.69], [7.424, 1.822, 23.421], [9.184, 8.219, 23.852], [0.439, 9.962, 18.626], [8.673, 1.161, 15.443], [2.155, 9.737, 16.818], [5.08, 8.506, 14.341], [0.103, 5.228, 15.453], [4.203, 4.96, 17.884], [7.395, 6.667, 12.686], [7.426, 2.936, 14.556], [7.027, 5.694, 16.412], [5.683, 9.842, 16.427], [10.32, 4.932, 17.798], [8.583, 5.945, 15.223], [3.762, 6.254, 16.292], [7.615, 10.048, 18.096], [2.139, 7.226, 20.016], [9.502, 8.996, 16.48], [3.897, 0.265, 16.58], [0.84, 1.291, 14.993], [1.718, 6.014, 16.304], [7.794, 9.994, 16.056], [9.602, 8.646, 12.343], [7.409, 8.891, 14.478], [8.753, 7.607, 13.812]]}, "structure_after_r2SCAN": {"cell_angstrom": [10.5, 10.5, 29.0], "elements": "Si Si O O O Si O Si Si O O Si O O Si O O O O O O Si O O Si Si Si Si O O O Si O O O O Si O Si O O O O O Si O O O Si O O Si O Si O O Si O O O Si O Si O O O O O Si O Si O O O O Hf O Hf O Hf O O Hf O Hf Hf O O Hf O O O Hf O Hf O Hf O O O Hf O Hf O Hf Hf O Hf O O O O O O O O O O O O Hf O O O O Hf Hf O O Hf O O O Hf Hf Hf O Hf O O Hf O O O O Na Sn O O Na Sn O O O Sn O O O Sn O O Sn O O Sn", "tags": "011011000100011110110110101111011001110111111100100100111010000011000100212111112222122221121212211111221112212111212121221212121222212221112211111111111111111111111", "positions_angstrom": [[5.265, 9.789, 6.203], [7.592, 5.744, 9.269], [2.911, 3.179, 14.489], [4.364, 3.748, 6.608], [8.676, 5.234, 10.377], [4.006, 4.095, 13.694], [2.082, 4.79, 7.259], [4.171, 7.804, 8.217], [0.012, 1.104, 6.93], [3.282, 9.45, 11.889], [4.382, 6.175, 7.936], [0.307, 8.926, 5.939], [2.952, 1.602, 7.413], [10.086, 3.626, 15.385], [8.91, 9.255, 11.025], [10.668, 2.177, 17.43], [6.02, 7.26, 16.034], [5.263, 8.869, 7.581], [9.707, 2.948, 11.04], [9.11, 0.36, 10.87], [6.665, 4.502, 8.729], [3.68, 7.958, 11.387], [1.785, 2.929, 9.143], [0.81, 10.486, 6.042], [2.486, 1.658, 14.133], [8.231, 9.89, 6.176], [1.921, 5.445, 12.231], [6.686, 7.488, 11.555], [5.313, 3.111, 13.393], [2.34, 1.341, 12.537], [0.596, 0.721, 8.428], [8.514, 1.841, 10.955], [3.269, 4.502, 12.293], [3.448, 6.298, 5.568], [4.139, 8.991, 5.277], [7.314, 8.974, 11.282], [3.314, 0.519, 11.518], [7.681, 2.18, 9.605], [2.056, 1.378, 8.746], [2.528, 6.921, 11.827], [9.348, 8.39, 9.722], [4.49, 5.332, 14.545], [6.624, 6.724, 10.122], [7.401, 1.949, 12.208], [10.07, 4.398, 10.338], [4.851, 1.068, 11.698], [1.498, 8.148, 5.148], [10.365, 4.466, 8.735], [10.398, 2.087, 15.82], [6.758, 9.815, 5.517], [2.825, 8.132, 7.358], [6.375, 3.118, 9.438], [8.307, 6.558, 8.028], [2.994, 7.885, 5.751], [3.92, 8.025, 9.782], [2.815, 0.667, 9.978], [5.79, 2.338, 12.062], [8.932, 0.849, 6.567], [1.111, 5.222, 13.592], [9.318, 9.075, 5.25], [3.603, 5.219, 6.828], [0.397, 2.699, 6.82], [4.455, 2.186, 7.215], [5.073, 0.924, 6.378], [5.745, 3.432, 10.885], [0.843, 5.05, 11.069], [5.297, 2.321, 8.614], [10.45, 8.149, 7.357], [1.056, 3.74, 7.928], [5.139, 7.645, 12.069], [9.045, 8.014, 8.187], [8.076, 9.159, 7.609], [2.607, 6.11, 23.634], [0.36, 7.506, 14.522], [9.602, 6.109, 23.631], [9.722, 9.001, 18.404], [3.434, 8.092, 15.096], [4.287, 6.245, 19.53], [9.63, 4.952, 20.002], [7.824, 1.147, 19.59], [9.596, 3.3, 23.69], [2.601, 0.859, 23.64], [0.854, 2.151, 23.268], [0.858, 0.897, 21.685], [9.482, 3.695, 18.346], [9.609, 9.988, 22.171], [9.607, 0.86, 23.642], [0.853, 3.624, 21.882], [4.355, 7.399, 23.266], [2.528, 2.318, 19.428], [7.879, 7.784, 17.962], [6.104, 8.549, 23.694], [7.882, 6.453, 19.624], [6.1, 0.859, 23.627], [2.622, 9.089, 18.634], [7.862, 0.892, 21.684], [2.605, 4.737, 22.163], [4.225, 7.785, 17.946], [2.58, 5.06, 19.955], [4.659, 2.183, 17.497], [6.014, 3.649, 18.081], [6.608, 4.082, 16.113], [9.6, 4.734, 22.165], [7.84, 6.146, 21.684], [0.935, 6.23, 19.428], [4.218, 1.356, 19.639], [6.008, 2.264, 19.745], [6.098, 4.739, 22.167], [2.607, 3.301, 23.691], [9.722, 7.444, 19.719], [2.605, 8.551, 23.692], [6.063, 7.462, 19.728], [4.41, 10.261, 18.361], [6.335, 10.132, 19.976], [7.859, 8.87, 21.882], [7.887, 5.144, 18.056], [6.1, 6.107, 23.645], [9.423, 10.239, 20.058], [4.342, 0.89, 21.679], [9.64, 2.323, 19.838], [6.105, 9.981, 22.163], [6.097, 3.299, 23.691], [1.046, 7.835, 17.831], [4.356, 8.866, 21.874], [2.674, 10.38, 20.155], [4.35, 2.15, 23.26], [1.59, 8.335, 15.833], [4.352, 3.614, 21.866], [6.04, 4.926, 19.923], [7.854, 7.399, 23.268], [0.858, 8.87, 21.872], [0.859, 6.147, 21.679], [7.847, 3.619, 21.872], [0.874, 1.281, 19.634], [0.857, 7.403, 23.262], [2.606, 9.987, 22.165], [4.359, 6.143, 21.682], [6.13, 8.92, 18.331], [7.816, 2.577, 18.053], [3.757, 0.742, 14.572], [7.85, 2.153, 23.262], [9.61, 8.549, 23.694], [0.858, 10.204, 18.496], [8.967, 1.4, 15.39], [2.565, 9.954, 16.668], [5.439, 8.76, 14.216], [0.448, 5.425, 15.462], [4.637, 5.243, 17.728], [7.574, 6.768, 12.701], [7.783, 3.16, 14.392], [7.346, 5.888, 16.262], [6.054, 10.092, 16.269], [10.699, 5.204, 17.621], [8.922, 6.081, 15.114], [4.135, 6.496, 16.118], [7.985, 10.312, 17.961], [2.558, 7.519, 19.872], [9.894, 9.272, 16.349], [4.283, 0.513, 16.437], [1.102, 1.398, 14.948], [2.113, 6.25, 16.177], [8.148, 10.192, 15.927], [9.809, 8.723, 12.241], [7.772, 9.07, 14.382], [9.035, 7.703, 13.739]]}, "run_times": ["melt and quench of 2 cells with the learned potential PET-MAD, 64 runs (165 atoms): 2,116 to 9,102 s each on 4 vCPUs (AMD EPYC, Intel Xeon).", "r²SCAN relaxation, 128 runs (165 atoms): 138 to 1,027 s each on 16 vCPUs (AMD EPYC, Intel Xeon).", "HSE06 single point, 4 runs (165 atoms): 750 to 912 s each on 16 vCPUs (Intel Xeon)."]}